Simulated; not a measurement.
{"formula": "Zr2Ni6Cu", "space_group": "C2/m", "property": "relaxed structure and formation energy", "method": {"name": "r²SCAN", "program": "dft", "known_error": "On alloys and other crystals with few anions or none in our tests, it missed measured formation enthalpies by 0.05 eV per atom and volumes by 1.5% on average. Its competing phases and elements may have used any of our builds. Put on one zero, their energies agreed within 0.13 meV per atom in nine of ten, but about one magnetic run in fifty ended in another state."}, "notes": ["A learned potential took the relaxation's first steps, and DFT finished it. No distortion of lower symmetry was looked for, except any that an order of spins or orbitals brings, so the crystal may be unstable against one.", "The hull is built from a list of measured and predicted phases of these elements, in the same method. Most of those were relaxed by a learned potential and then loosely by DFT, which in a few left the potential's cell as it was.", "In our tests the cohesive energies of 22 transition metals missed by 0.4 eV per atom on average, and a compound carries its elements' errors in proportion.", "The states at the Fermi level are averaged over about 0.1 eV.", "A label such as Ni1 counts that element's sites, in the structure's order.", "The formation energy is relative to ω-Zr (lower in r²SCAN than its usual form), ferromagnetic fcc Ni and fcc Cu.", "Our list of phases has no other structure of this formula, so none was compared."], "structure": {"cell": {"a": 4.686, "b": 8.147, "c": 6.268, "beta": 105.99}, "sites": [["Zr", "4i", 0.391, 0, 0.7243], ["Ni", "4e", 0.25, 0.25, 0], ["Ni", "8j", 0.1253, 0.1676, 0.3441], ["Cu", "2a", 0, 0, 0]], "relaxed_in": "r²SCAN", "before_relaxation": {"source": "a calculated one, made by putting other elements into a structure from the Materials Project or the Crystallography Open Database and relaxing it with the learned potential PET-OMat", "space_group": "C2/m", "cell": {"a": 4.696, "b": 8.209, "c": 6.312, "beta": 105.9}, "sites": [["Zr", "4i", 0.3911, 0, 0.7227], ["Ni", "4e", 0.25, 0.25, 0], ["Ni", "8j", 0.1255, 0.1669, 0.3447], ["Cu", "2a", 0, 0, 0]]}}, "values": {"formation_energy_eV_per_atom": -0.363, "energy_above_hull_meV_per_atom": 29, "cohesive_energy_eV_per_atom": 5.16, "band_gap_eV": 0.0, "states_at_fermi_level_per_eV_per_atom": 0.69, "unenhanced_sommerfeld_coefficient_mJ_per_K2_per_mol_of_atoms": 1.63, "density_g_per_cm3": 8.64, "volume_Å3_per_atom": 12.78, "magnetic_order": "none", "dimensions_of_bonding": 3, "is_polar": false, "nearest_neighbours_Å": {"Ni–Ni": 2.34, "Ni–Cu": 2.35, "Zr–Ni": 2.71}, "neighbours": {"Zr": "12 Ni at 2.71 to 2.89 Å, 2 Cu at 2.84 and 2.90 Å and 2 Zr at 3.25 and 3.32 Å", "Ni1": "6 Ni (2 at 2.34, 2 at 2.47 and 2 at 2.48 Å), 2 Cu at 2.35 Å and 4 Zr (2 at 2.86 and 2 at 2.89 Å) [icosahedron]", "Ni2": "7 Ni at 2.39 to 2.73 Å, 1 Cu at 2.48 Å and 4 Zr at 2.71 to 2.78 Å", "Cu": "8 Ni (4 at 2.35 and 4 at 2.48 Å) and 4 Zr (2 at 2.84 and 2 at 2.90 Å) [icosahedron]"}, "lowest_mixture_of_other_formulas": [{"formula": "ZrNi3", "space_group": "P6_3/mmc", "share_of_atoms": 0.889, "formation_energy_eV_per_atom": -0.441, "structure_is_from": "the Materials Project"}, {"formula": "Cu", "share_of_atoms": 0.111}], "energy_above_that_mixture_meV_per_atom": 29}, "notes_on_the_results": {"notes": ["No lower state came from starting with parallel or opposed spins."]}, "run_times": {"relaxation_and_ground_state": ["The learned potential PET-OMat, first guess at the structure, which DFT may not use (9 atoms): 10 s on 4 vCPUs (AMD EPYC).", "r²SCAN single point, 3 runs (9 atoms): from 13 s (320 k-points, light settings) to 16 s (80 k-points, spin-polarised) on 4 vCPUs (AMD EPYC), summing to 43 s.", "r²SCAN single point, 9 runs: from 9 s (9 atoms, 320 k-points, spin-polarised, light settings) to 20 s (18 atoms, 160 k-points, spin-polarised, light settings) on 16 vCPUs (AMD EPYC), summing to 2.1 min.", "r²SCAN relaxation (9 atoms, 384 k-points, 5 steps): 17 s on 16 vCPUs (AMD EPYC).", "r²SCAN single point with band energies (9 atoms, 432 k-points, bands at 509 k-points): 18 s on 16 vCPUs (AMD EPYC).", "Together these used 47 vCPU-minutes."]}}